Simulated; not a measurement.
{"formula": "Rh5Pt6Cu", "space_group": "Immm", "property": "orbital make-up of the electronic states", "method": {"name": "r²SCAN, with Löwdin's projections of the states", "program": "our DFT code", "known_error": "In our tests on 61 crystals, our DFT code and VASP agreed within 0.05 eV on a centre and 1 point on a share nine times in ten, but another choice of orbitals often changes a share by 10 to 60% of itself, and typically moves a centre by 0.1 eV, or by 0.3 for an early metal's d and 0.7 for a metal's p."}, "notes": ["Our DFT code projects the states on free atoms' orbitals, made orthogonal by Löwdin's method, and our own script averages over energy, so counts and shares are approximate.", "A shell's centre is the mean energy of the middle 80% of its filled states, over all its element's atoms, and its marks are the means around their 10% and 90% points. Its count includes its share of the bonds, so a formally empty shell has one too.", "Energies are from the Fermi level, and states are counted down to −12 eV. A shell may have gaps between its marks, so its centre is a mean and needn't be a level. Weight in a distant band can pull a mark far out, and the centre too.", "Densities of states are of both spins, and are converged to about 5%, except beside narrow peaks and in dips. Those at the Fermi level are averaged over about 0.1 eV, so beside a steep edge they take in its tail.", "The rest of the states lies in shells that aren't named, such as most elements' outer s, or in no orbital, as between the atoms. Most metals' empty p shells aren't projected on, so their neighbours' counts and shares take in part of that weight.", "These states are calculated without spin–orbit coupling, which would split Pt 5d.", "The remaining notes are on the crystal's structure and ground state.", "The magnetic orders were compared without spin–orbit coupling, which is strong on Rh, and can change which is lowest.", "r²SCAN can give a metal moments that are too large, or that the real one lacks, and can choose the wrong order."], "structure": {"cell": {"a": 3.861, "b": 7.744, "c": 11.566}, "sites": [["Rh", "2a", 0, 0, 0], ["Rh", "4i", 0, 0, 0.3328], ["Rh", "4j", 0.5, 0, 0.166], ["Pt", "4h", 0, 0.2462, 0.5], ["Pt", "8l", 0, 0.2524, 0.1657], ["Cu", "2d", 0.5, 0, 0.5]], "relaxed_in": "r²SCAN", "starting_structure": "a calculated one from the Alexandria database"}, "values": {"filled_shells": {"Rh 4d": {"electrons_per_atom": 8.2, "centre_eV": -2.79, "lower_mark_eV": -5.7, "upper_mark_eV": -0.5}, "Pt 5d": {"electrons_per_atom": 8.9, "centre_eV": -3.74, "lower_mark_eV": -6.1, "upper_mark_eV": -0.9}, "Cu 3d": {"electrons_per_atom": 9.7, "centre_eV": -2.42, "lower_mark_eV": -4.2, "upper_mark_eV": -1.0}}, "states_at_the_fermi_level_per_eV_per_atom": 1.33, "mean_states_per_eV_per_atom_in_ranges_from_the_fermi_level": {"−1.5 to 0 eV": 1.3, "−0.3 to 0 eV": 1.3, "0 to 0.3 eV": 1.28, "0 to 1.5 eV": 0.74}, "shares_at_the_fermi_level_percent": {"Rh 4d": 54, "Pt 5d": 39, "Cu 3d": 2, "the rest": 4}, "states_at_the_fermi_level_per_eV_per_atom_of_its_element": {"Rh 4d": 1.74, "Pt 5d": 1.03, "Cu 3d": 0.36}}, "ground_state": {"method": "r²SCAN", "program": "our DFT code", "energy_above_hull_meV_per_atom": 23, "magnetic_order": "ferromagnetic"}, "notes_on_the_results": {"notes": ["Within 1.5 eV of the Fermi level the density of states, per eV and atom and averaged over about 0.1 eV, is highest (1.39) at −1.05 eV. Within 1.5 eV of the Fermi level it is lowest (0.26) at +1.25 eV."]}, "run_times": {"this_property": ["Our DFT code, r²SCAN single point with density of states (12 atoms, 10×10×10 k-mesh, 19×19×19 k-mesh for the density of states, spin-polarised): 3.2 min on 16 vCPUs (AMD EPYC)."]}}